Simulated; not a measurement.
{"formula": "Mg3CdTe4", "space_group": "P-43m", "property": "a dopant's or impurity's charge states, levels and formation energy", "of": {"defect": "Ga on Mg's site"}, "series": ["Guests on Mg's site in Mg3CdTe4 (P-43m)", "Ga on Mg's site in different crystals"], "results": {"r²SCAN+rVV10": {"method": {"name": "r²SCAN+rVV10 supercell at one k-point, searched from several starting structures in PBEsol, corrected for its size, and set against HSE06's band edges, with the energies of the states that are stable or nearly so from a larger supercell of 96 atoms", "program": "VASP 6.6.1 for the supercells and the alignment of the band edges, and our DFT code for the host's permittivities, gap in HSE06 and competing phases, with our own scripts for the search, the relaxations and the size correction", "known_error": "As it's run here, 16 levels of single donors were 0.12 eV from measured ones on average, or 39% of their mean depth. It gave no value for 4 more, which may be the harder ones. The tests of the method as it's run here weren't blind: the calculation, and our rules for which values count, were refined after results on those cases had been seen, though nothing was fitted to them. With earlier builds and no larger supercell, a blind test missed our pass mark on 20 donors, whose depths were 0.15 eV from measured ones on average (75% of the mean depth). Formation energies were checked only for 8 interstitial 3d metals in Si, and were 0.43 eV (16%) from measured ones on average, and mostly too low.", "formation_energies": "They are VASP's, all lowered by 0.03 eV, which is our DFT code's difference from it on single points at a charge of +1, each with its own elements. That is because VASP's PAW files here are lighter."}, "values": {"host_band_gap_in_HSE06_eV": 2.75, "stable_charges": null, "transition_levels": [{"charges": "+1/0", "above_valence_band_eV": null, "below_conduction_band_eV": null}, {"charges": "0/-1", "above_valence_band_eV": null, "below_conduction_band_eV": null}], "formation_energy_with_fermi_level_at_valence_band_top_eV": {"+1": -1.03, "0": null, "-1": 3.23}, "formation_energy_with_fermi_level_in_mid_gap_eV": null, "growth_for_these_energies": {"favours_the_defect": "most", "chemical_potentials_from_elements_at_0_K_eV": {"Ga": -0.43, "Mg": -1.66}, "in_equilibrium_with": ["solid GaTe from the Materials Project", "solid MgTe from the Materials Project"]}, "unpaired_electrons": {"+1": 0, "0": 1, "-1": 0}}, "bader_charges": {"method": "Bader's partition of r²SCAN+rVV10's density in our DFT code, on VASP's structures and spins, in units of e. They are usually much smaller than formal charges.", "by_the_cell's_charge": {"+1": {"guest": 0.77, "atom_that_it_replaces": 1.6, "nearest_neighbours": [{"element": "Te", "count": 4, "mean_charge": -1.0, "in_the_perfect_crystal": -1.36}]}, "−1": {"guest": 0.26, "atom_that_it_replaces": 1.6, "nearest_neighbours": [{"element": "Mg", "count": 2, "mean_charge": 1.6, "in_the_perfect_crystal": 1.6}, {"element": "Cd", "count": 1, "mean_charge": 0.6, "in_the_perfect_crystal": 0.62}, {"element": "Te", "count": 3, "mean_charge": -1.16, "in_the_perfect_crystal": -1.36}]}}}, "second_code": {"method": "Our DFT code repeated the stable states in r²SCAN+rVV10 as single points on VASP's structures and spins, with its own PAW files and its own energies of the elements. It then searched each for a lower electronic state, with the spin free and the atoms held. The structures, the band edges, any change in a larger supercell and any hydrogen-like estimate are taken from the first calculation, so those aren't checked. For a localised carrier only the closed shell at its structure was repeated, since its energy is taken from that.", "search_by_charge": {"+1": "It found no state more than 0.05 eV lower.", "−1": "It found no state more than 0.05 eV lower."}}}, "HSE06": {"method": {"name": "HSE06 supercell at one k-point, with the atoms relaxed from where r²SCAN+rVV10 left them after a search in PBEsol, and corrected for its size, with r²SCAN+rVV10's changes of energy in a larger supercell of 96 atoms", "program": "Our DFT code, after the semilocal runs in VASP 6.6.1, with our own scripts for the search, the relaxations and the size correction", "known_error": "As it's run here, 19 levels of single donors were 0.10 eV from measured ones on average, or 32% of their mean depth. It gave no value for 1 more, which may be the harder ones. The tests of the method as it's run here weren't blind: the calculation, and our rules for which values count, were refined after results on those cases had been seen, though nothing was fitted to them. With an earlier build of VASP, no larger supercell and the atoms held, a blind test missed our pass mark on 20 donors, whose depths were 0.13 eV from measured ones on average (59% of the mean depth)."}, "values": {"host_band_gap_eV": 2.75, "stable_charges": [1, 0, -1], "transition_levels": [{"charges": "+1/0", "above_valence_band_eV": 2.14, "below_conduction_band_eV": 0.62}, {"charges": "0/-1", "above_valence_band_eV": 2.17, "below_conduction_band_eV": 0.59}]}}, "DD-RSH-CAM": {"method": {"name": "DD-RSH-CAM supercell at one k-point, with the atoms relaxed from where r²SCAN+rVV10 left them after a search in PBEsol, and corrected for its size, with r²SCAN+rVV10's changes of energy in a larger supercell of 96 atoms", "program": "Our DFT code, after the semilocal runs in VASP 6.6.1, with our own scripts for the search, the relaxations and the size correction", "known_error": "As it's run here, 20 levels of single donors were 0.15 eV from measured ones on average, or 50% of their mean depth, and mostly too deep. The tests of the method as it's run here weren't blind: the calculation, and our rules for which values count, were refined after results on those cases had been seen, though nothing was fitted to them. With an earlier build of VASP, no larger supercell and the atoms held, a blind test missed our pass mark on 17 donors, whose depths were 0.19 eV from measured ones on average (79% of the mean depth)."}, "values": {"host_band_gap_eV": 3.36, "stable_charges": [1, 0, -1], "transition_levels": [{"charges": "+1/0", "above_valence_band_eV": 2.53, "below_conduction_band_eV": 0.82}, {"charges": "0/-1", "above_valence_band_eV": 2.55, "below_conduction_band_eV": 0.81}], "capture_of_a_carrier": {"charge_before": 0, "captures": "hole", "zero_phonon_line_eV": 2.53, "relaxation_energy_eV": 0.51, "mean_phonon_energy_meV": 18, "huang_rhys_factor": 28.8, "classical_barrier_to_nonradiative_capture_eV": 1.99, "emission_peak_if_radiative_eV": 2.02, "emission_width_at_300_K_eV": 0.39}}}}, "formation_energy_from_the_elements_in_mid_gap": {"about": "The guest comes from its element at 0 K, and any atom that it replaces returns to its own, so no compound limits their chemical potentials. The Fermi level is in the middle of HSE06's gap, and each method has its own lowest charge there. The elements have r²SCAN's structures and magnetic orders in each method, but for weak moments and moves worth under 0.05 eV, and any change that r²SCAN found in a larger supercell is added in each. Unless it's noted otherwise, the r²SCAN and rev-vdW-DF2 values are VASP's, shifted by our DFT code's difference from it on single points in r²SCAN. The HSE06 value comes from the same code and supercells as its levels, with no dispersion forces. The rev-vdW-DF2 value comes from single points in VASP on r²SCAN's structures and spins, at each charge within 0.5 eV of the lowest in r²SCAN. HSE06's and rev-vdW-DF2's formation energies haven't been checked against measurements.", "r²SCAN+rVV10": {"no_value": "It isn't settled in this method."}, "HSE06": {"program": "our DFT code", "charge": 1, "energy_eV": 1.45, "by_charge_with_fermi_level_at_valence_band_top_eV": {"+1": 0.07, "0": 2.21, "−1": 4.37}}, "rev-vdW-DF2": {"no_value": "It isn't settled in this method."}}, "explaining_quantities": {"about": "These are for the first supercell, and the charges that came out stable, except those whose energy is only an estimate. Each functional relaxes from the last one's structure, and stops once it's predicted to gain under 8 meV more (16 in r²SCAN, after its first step), so distances may be a few hundredths of an Å off its own minimum, or still the last one's. One k-point can split bonds that should be equal, by as much as 6% for a soft centre in a narrow gap, and so a splitting of that size doesn't show a real distortion. A guest's move off its site may be false too. Orbitals are Kohn–Sham ones at the supercell's one k-point, which misses the band edges, and count from that functional's own valence-band top with no correction for the cell's charge, so they aren't transition levels. The nearest atoms needn't all be bonded.", "host_band_edges_on_r²SCAN+rVV10's_structure_with_the_mean_potentials_aligned": {"r²SCAN+rVV10": {"valence_band_top_eV": 0.0, "conduction_band_bottom_eV": 2.4}, "HSE06": {"valence_band_top_eV": -0.29, "conduction_band_bottom_eV": 2.46}}, "host_static_permittivity_in_r²SCAN_principal_values": [7.9, 7.9, 7.9], "r²SCAN+rVV10": {"moments_and_shares": "within VASP's atomic spheres", "nearest_atoms_of_the_replaced_atom_Å": {"Te": [2.79, 2.78, 2.79, 2.79]}, "by_charge": {"+1": {"is_settled": false, "no_atom_moved_in_this_functional": true, "nearest_atoms_Å": {"Te": [2.65, 2.66, 2.66, 2.66]}, "guest_off_its_site_Å": 0.01, "largest_move_of_a_host_atom_Å": 0.13, "the_cell's_moment_μB": 0, "highest_filled_orbital": {"eV": -0.32, "percent_on_the_guest": 0}, "lowest_empty_orbital": {"eV": 2.23, "percent_on_the_guest": 41}}, "0": {"is_settled": false, "nearest_atoms_Å": {"Te": [2.81, 2.82, 2.82, 2.82]}, "guest_off_its_site_Å": 0.01, "largest_move_of_a_host_atom_Å": 0.04, "percent_of_the_trapped_carrier_on_the_guest": 37}, "-1": {"is_settled": false, "nearest_atoms_Å": {"Te": [2.87, 2.89, 2.91], "Mg": [3.1, 3.11], "Cd": [3.26]}, "guest_off_its_site_Å": 2.02, "largest_move_of_a_host_atom_Å": 0.26, "the_cell's_moment_μB": 0, "highest_filled_orbital": {"eV": 0.88, "percent_on_the_guest": 36}, "lowest_empty_orbital": {"eV": 3.13, "percent_on_the_guest": 5}}}}, "HSE06": {"moments_and_shares": "Hirshfeld's and Voronoi's, in our DFT code", "nearest_atoms_of_the_replaced_atom_Å": {"Te": [2.79, 2.78, 2.79, 2.79]}, "by_charge": {"+1": {"no_atom_moved_in_this_functional": true, "nearest_atoms_Å": {"Te": [2.65, 2.66, 2.66, 2.66]}, "guest_off_its_site_Å": 0.01, "largest_move_of_a_host_atom_Å": 0.13, "the_cell's_moment_μB": 0, "highest_filled_orbital": {"eV": -0.35, "percent_on_the_guest": 0}, "lowest_empty_orbital": {"eV": 2.73, "percent_on_the_guest": 24}}, "0": {"no_atom_moved_in_this_functional": true, "nearest_atoms_Å": {"Te": [2.81, 2.81, 2.81, 2.81]}, "guest_off_its_site_Å": 0.01, "largest_move_of_a_host_atom_Å": 0.03, "the_cell's_moment_μB": 1, "moment_on_the_guest_μB": 0.25, "highest_filled_orbital": {"eV": 1.96, "percent_on_the_guest": 24}, "lowest_empty_orbital": {"eV": 2.7, "percent_on_the_guest": 26}}, "-1": {"no_atom_moved_in_this_functional": true, "nearest_atoms_Å": {"Te": [2.87, 2.89, 2.91], "Mg": [3.1, 3.11], "Cd": [3.26]}, "guest_off_its_site_Å": 2.02, "largest_move_of_a_host_atom_Å": 0.26, "the_cell's_moment_μB": 0, "highest_filled_orbital": {"eV": 0.96, "percent_on_the_guest": 28}, "lowest_empty_orbital": {"eV": 3.56, "percent_on_the_guest": 6}}}}, "DD-RSH-CAM": {"moments_and_shares": "Hirshfeld's and Voronoi's, in our DFT code", "nearest_atoms_of_the_replaced_atom_Å": {"Te": [2.78, 2.78, 2.78, 2.78]}, "by_charge": {"+1": {"no_atom_moved_in_this_functional": true, "nearest_atoms_Å": {"Te": [2.65, 2.65, 2.66, 2.66]}, "guest_off_its_site_Å": 0.01, "largest_move_of_a_host_atom_Å": 0.13, "the_cell's_moment_μB": 0, "highest_filled_orbital": {"eV": -0.36, "percent_on_the_guest": 0}, "lowest_empty_orbital": {"eV": 3.38, "percent_on_the_guest": 24}}, "0": {"nearest_atoms_Å": {"Te": [2.83, 2.82, 2.83, 2.83]}, "guest_off_its_site_Å": 0.01, "largest_move_of_a_host_atom_Å": 0.05, "the_cell's_moment_μB": 1, "moment_on_the_guest_μB": 0.26, "highest_filled_orbital": {"eV": 2.07, "percent_on_the_guest": 25}, "lowest_empty_orbital": {"eV": 3.29, "percent_on_the_guest": 26}}, "-1": {"nearest_atoms_Å": {"Te": [2.88, 2.9, 2.91], "Mg": [3.12, 3.12], "Cd": [3.28]}, "guest_off_its_site_Å": 2.0, "largest_move_of_a_host_atom_Å": 0.23, "the_cell's_moment_μB": 0, "highest_filled_orbital": {"eV": 1.1, "percent_on_the_guest": 29}, "lowest_empty_orbital": {"eV": 4.19, "percent_on_the_guest": 7}}}}}, "structure": {"host": {"relaxed_in": "r²SCAN+rVV10", "relaxed_by": "our DFT code", "cell": {"a": 6.458}, "sites": [["Mg", "3c", 0, 0.5, 0.5], ["Cd", "1a", 0, 0, 0], ["Te", "4e", 0.2529, 0.2529, 0.2529]], "starting_structure": "an ordered model of a disordered alloy, made by putting other elements into a structure from the Materials Project or the Crystallography Open Database and relaxing it with the learned potential PET-OMat"}, "defect_in_r²SCAN+rVV10": {"supercell_vectors_Å": [[6.458, -6.458, 6.458], [6.458, -6.458, -6.458], [6.458, 12.917, 0.0]], "the_16_nearest_atoms_from_the_guest_by_charge_Å": {"+1, not settled": [["Te", 1.55, 1.52, 1.52], ["Te", -1.55, -1.52, 1.53], ["Te", 1.55, -1.53, -1.53], ["Te", -1.55, 1.53, -1.52], ["Mg", -3.22, -0.05, -3.2], ["Mg", 3.22, 0.05, -3.21], ["Cd", -0.05, 3.22, 3.21], ["Mg", 3.23, -0.04, 3.21], ["Cd", 0.07, 3.22, -3.22], ["Cd", -0.07, -3.22, -3.22], ["Mg", 3.22, -3.22, 0.05], ["Mg", -3.23, -3.22, -0.03], ["Mg", -3.23, 3.23, 0.05], ["Mg", -3.24, 0.04, 3.22], ["Cd", 0.04, -3.24, 3.22], ["Mg", 3.24, 3.23, -0.04]], "0, not settled": [["Te", 1.66, 1.61, 1.61], ["Te", 1.65, -1.61, -1.62], ["Te", -1.65, 1.61, -1.61], ["Te", -1.65, -1.61, 1.62], ["Cd", -0.01, 3.23, 3.22], ["Mg", -3.23, -0.01, -3.23], ["Mg", 3.24, -0.01, 3.22], ["Cd", 0.02, 3.23, -3.24], ["Mg", 3.23, 0.01, -3.23], ["Cd", 0.02, -3.24, 3.22], ["Mg", -3.24, -3.23, 0.0], ["Mg", -3.24, 0.01, 3.23], ["Mg", 3.24, -3.23, 0.0], ["Cd", -0.01, -3.23, -3.24], ["Mg", -3.24, 3.23, 0.0], ["Mg", 3.24, 3.23, 0.0]], "-1, not settled": [["Te", -2.81, 0.4, -0.4], ["Te", 0.42, -2.82, -0.42], ["Te", 0.43, 0.43, 2.84], ["Mg", 2.02, 2.03, 1.2], ["Mg", 2.03, -1.2, -2.03], ["Cd", -1.32, 2.11, -2.11], ["Te", 3.68, 0.45, -0.44], ["Te", 0.43, 0.45, -3.69], ["Te", 0.42, 3.7, -0.44], ["Te", -2.65, -2.59, 2.62], ["Mg", -4.38, 2.05, 1.19], ["Mg", -4.39, -1.17, -2.05], ["Mg", 2.02, -4.41, 1.16], ["Mg", 2.03, -1.15, 4.43], ["Cd", -1.17, -4.43, -2.08], ["Cd", -1.19, 2.07, 4.44]]}}}, "notes": {"on all the methods": ["Charges from +1 to −1 were calculated, in a supercell of 48 atoms whose images lie 11.2 Å apart. There, at one mean-value k-point, away from Γ, VASP relaxed 34 defect structures with PBEsol, and then, with r²SCAN+rVV10, the best at each charge that the defect held. A relaxation stops, often at its first step in the second functional, once it is predicted to gain under 4 meV more in the first or 8 meV in the second (16 after its first step), and that gain is counted. One that runs out of steps may have up to 50 meV left. The size correction (after Kumagai and Oba) uses a static permittivity of 7.9. Of the structures in PBEsol, 20 began from random distortions, at charges of +1, 0 and −1. Where PBEsol left other forms near the best there, the lowest few were relaxed in r²SCAN+rVV10 too. Last, three in PBEsol began from the best structure of a nearby charge. That stage found no clearly lower state that is counted.", "At a charge of −1 it has moved so far that it is really an interstitial beside a vacancy.", "Only the nearest neighbours are listed, so longer bonds may be left out.", "Every value leaves out spin–orbit coupling, which in r²SCAN+rVV10 narrows the host's gap by 0.26 eV (11%).", "The host was relaxed with its symmetry kept. On a coarser k-mesh that both codes took, VASP's gap with the supercell's PAW files differs from our DFT code's in HSE06 by −0.081 eV (−3.0%), and in DD-RSH-CAM by −0.085 eV (−2.5%). The conduction-band bottom is set by our DFT code's gap, so depths below it from VASP's cells would change by as much against VASP's own.", "DD-RSH-CAM's share of exact exchange comes from the electronic permittivity in r²SCAN, and wasn't made self-consistent. Fitted to the screening in the random-phase approximation on r²SCAN's bands, its inverse range is 1.11 Å⁻¹.", "The search can still miss a lower structure. In 91 settled defects of a random sample, twelve further random starting structures at each charge that they held lowered the least energy at some Fermi level by over 0.1 eV in 11, in r²SCAN's first supercell. The median of those falls was 0.4 eV (17% of the gap), and the largest 1.9 eV. Counting unstable charges too, 27 of 424 states fell by over 0.1 eV. This record's values include no such further random structures.", "To scale any error here, 0.1 eV is 3.6% of this crystal's gap in HSE06. The tests and other runs of ours that the methods' notes cite mostly used earlier builds of the programs."], "on r²SCAN+rVV10": ["Aligned by the mean electrostatic potential, HSE06's valence-band top lies 0.29 eV below r²SCAN+rVV10's, and its conduction-band bottom 0.06 eV above r²SCAN+rVV10's, whose gap is 2.40 eV with the supercell's settings. Unless it is said below, a deep level stays put while those edges move, so its depth changes by that edge's shift.", "With r²SCAN+rVV10, VASP also relaxed the states that are stable or nearly so in a larger supercell, of 96 atoms whose images lie 15.8 Å apart, and corrected them likewise. That changed their energies by +0.01 eV at +1, −0.03 eV at 0 with the electron trapped and −0.04 eV at −1. The results include those changes, while the structures and the relaxation that follows a capture are the first cell's. Any other charge takes the change of the nearest one that was repeated without a trapped carrier. Counting from the valence-band top, the first cell alone gave (+1/0) at 1.83 eV; (0/−1) unsettled at 2.48 eV. Not all of that is settled.", "The charges' crossing (+1/−1) lies 2.13 eV above the valence-band top.", "At a charge of +1, it has 4 Te at 2.66 Å, where Mg had 4 Te at 2.79 Å. At a charge of −1, it has 3 Te at 2.87 to 2.91 Å, 2 Mg at 3.11 Å and 1 Cd at 3.26 Å, where Mg had 4 Te at 2.79 Å (of which 1 Te is now 4.54 Å away), and lies 2.0 Å off the site. At a charge of 0 the defect has the localised electron. 37% of its orbital is on one Ga, with 50% in all on four Te nearby. The Ga's 4 bonds to Te, of 2.66 Å, lengthen by 0.16 Å.", "These energies put the crystal 1 meV per atom above its competing phases of other formulas, which is within the functional's error, so it is taken as level with them, which narrows the chemical potentials' range or fixes them.", "The following capture's numbers are only for information, and aren't settled, since the energy of one of its two charges isn't. At a charge of 0 the defect can capture a hole from the valence-band top, which frees 1.79 eV. The atoms then move, by 4.3 amu^½ Å in mass-weighted distance, and give 0.47 eV to phonons, so the emission peaks at 1.33 eV. Of that relaxation, 0.09 eV is the correction for the cell's size, mostly for the ions' polarisation beyond it. The motion and its forces are only those within the cell. By the forces that set off that motion, the phonons' mean energy is 18 meV, and so the Huang–Rhys factor is 26. That makes the band 0.22 eV wide at half its height in the cold, and 0.37 eV at 300 K. The two states' parabolas cross 0.94 eV up, which is the classical barrier to capture without light. Any error in HSE06's gap passes into these energies.", "At a charge of 0 the electron is loosely trapped. In our tests such ones came out up to 1.1 eV deeper than in HSE06, so that charge's energy and levels aren't settled. That charge may be the lowest in mid-gap, so the energy there isn't settled.", "These numbers aren't settled, and are only for information. The charges that came out stable are +1, 0 and −1. With the Fermi level at the valence-band top, the formation energy came out at 0.76 eV at a charge of 0. A localised carrier's energy is from an orbital of the distorted cell without it, and moves with its band edge from r²SCAN to HSE06. Counted from the valence-band top, the runs put the level (+1/0) at 1.79 eV and the level (0/−1) at 2.47 eV. In mid-gap the formation energy came out at 0.35 eV.", "With the Fermi level less than 1.03 eV above the valence-band top its energy is below zero, so it would form until it had pushed the Fermi level back.", "HSE06 often makes so wide a gap too narrow, by a few tenths of an eV or, in the widest, by over 2 eV, so levels may lie further from one edge or both than is given, and one just inside the true gap may be missed. The edges' error also passes into the formation energies of charged states, and of those with a shallow or localised carrier.", "The chemical potentials rest on energies at 0 K in r²SCAN+rVV10, by our DFT code, of the elements, the host and any competing phases, each relaxed within its symmetry and searched for lower magnetic states in small cells. Those phases were picked from lists of known and predicted crystals by earlier calculations and learned potentials' estimates, so one may have been missed. Unmeasured cells that seem to be only the host with a little of the guest weren't counted.", "The formation energy depends only on the difference between the two chemical potentials, and other pairs may give the same."], "on HSE06": ["Our DFT code then relaxed the perfect cell and four of the defect's structures in HSE06, on the same lattice but without dispersion forces. The perfect cell's atoms hardly moved. The valence-band top and the gap of 2.75 eV are HSE06's by our DFT code for the crystal's own cell, whose atoms were relaxed likewise, but on a k-mesh and with its symmetry kept. That hardly changed the gap.", "At each structure's end our DFT code searched for a lower electronic state, with the net spin free. The atoms were held in that search, so it can miss a state that is lower only once they have moved. For the states that count it found none more than 0.03 eV lower.", "With r²SCAN+rVV10, VASP also relaxed the states that are stable or nearly so in a larger supercell, of 96 atoms whose images lie 15.8 Å apart, and corrected them likewise. That changed their energies by +0.01 eV at +1, −0.03 eV at 0 and −0.04 eV at −1. HSE06 wasn't run in that cell, and its energies at those charges are given the same changes. Any other charge takes the change of the nearest one that was repeated without a trapped carrier. Where its own electron is spread and not trapped, that state takes the change of the one without it.", "Counting from the valence-band top, the study from r²SCAN+rVV10's energies, in the same gap, has (+1/0) at 1.79 eV; (0/−1) unsettled at 2.47 eV. That study's energy at a charge of 0 isn't plain r²SCAN's, whose self-interaction tends to spread a carrier. The trapped electron's energy is taken from its orbital, as calculated in the same structure without that carrier. Not all of that study's levels are settled.", "At a charge of +1, it has 4 Te at 2.66 Å, where Mg had 4 Te at 2.79 Å. At a charge of 0, with one unpaired electron and 78% of the atoms' spin on one Ga and four Te, it has 4 Te at 2.81 Å, where Mg had 4 Te at 2.79 Å. At a charge of −1, it has 3 Te at 2.87 to 2.91 Å, 2 Mg at 3.11 Å and 1 Cd at 3.26 Å, where Mg had 4 Te at 2.79 Å (of which 1 Te is now 4.54 Å away), and lies 2.0 Å off the site.", "The defect's own relaxation in HSE06 gained 0.00 eV at +1, 0.00 eV at 0 and 0.00 eV at −1. With self-interaction taken out, the study in r²SCAN traps an electron 0.96 eV from the conduction-band bottom, at a charge of 0. Methods can differ by half an eV or more on such a carrier, even on one structure.", "Of that relaxation, 0.09 eV is the correction for the cell's size, mostly for the ions' polarisation beyond it. The motion and its forces are only those within the cell. By the forces that set off that motion, the phonons' mean energy is 18 meV, and so the Huang–Rhys factor is 24. That makes the band 0.21 eV wide at half its height in the cold, and 0.36 eV at 300 K. The two states' parabolas cross 1.6 eV up, which is the classical barrier to capture without light. Any error in HSE06's gap passes into these energies. Stiff modes rule the phonons' mean energy, so the Huang–Rhys factor is a lower bound. This hybrid's light, as it's calculated here, wasn't checked against measurement.", "The charge 0 is stable by only 0.01 eV, which is within this method's error, so it may not be stable at all. HSE06 often makes so wide a gap too narrow, by a few tenths of an eV or, in the widest, by over 2 eV, so levels may lie further from one edge or both than is given, and one just inside the true gap may be missed."], "on DD-RSH-CAM": ["Our DFT code then relaxed the perfect cell and four of the defect's structures in DD-RSH-CAM, on the same lattice but without dispersion forces. The perfect cell's atoms moved by up to 0.01 Å, which gained 0.00 eV, and the defect's structures were given the same moves beforehand. The valence-band top and the gap of 3.36 eV are DD-RSH-CAM's by our DFT code for the crystal's own cell, whose atoms were relaxed likewise, but on a k-mesh and with its symmetry kept. That narrowed the gap by 0.01 eV. DD-RSH-CAM's share of exact exchange falls from 100% at short range to 18% at long range, which is the inverse of the crystal's electronic permittivity, and is half way between at 0.4 Å.", "At each structure's end our DFT code searched for a lower electronic state, with the net spin free. The atoms were held in that search, so it can miss a state that is lower only once they have moved. For the states that count it found none more than 0.03 eV lower.", "With r²SCAN+rVV10, VASP also relaxed the states that are stable or nearly so in a larger supercell, of 96 atoms whose images lie 15.8 Å apart, and corrected them likewise. That changed their energies by +0.01 eV at +1, −0.03 eV at 0 and −0.04 eV at −1. DD-RSH-CAM wasn't run in that cell, and its energies at those charges are given the same changes. Any other charge takes the change of the nearest one that was repeated without a trapped carrier. Where its own electron is spread and not trapped, that state takes the change of the one without it.", "As the Fermi level rises through the gap, the defect's charge goes from +1 to 0, then −1. (+1/0) lies 2.53 eV above the valence-band top and 0.82 eV below the conduction-band bottom. (0/−1) lies 2.55 eV above the valence-band top and 0.81 eV below the conduction-band bottom.", "Counting from the valence-band top, the study from r²SCAN+rVV10's energies, in HSE06's gap of 2.8 eV, has (+1/0) at 1.79 eV; (0/−1) unsettled at 2.47 eV. That puts (+1/0) 0.96 eV below HSE06's conduction-band bottom. That study's energy at a charge of 0 isn't plain r²SCAN's, whose self-interaction tends to spread a carrier. The trapped electron's energy is taken from its orbital, as calculated in the same structure without that carrier. Not all of that study's levels are settled.", "At a charge of +1, it has 4 Te at 2.65 Å, where Mg had 4 Te at 2.78 Å. At a charge of 0, with one unpaired electron and 79% of the atoms' spin on one Ga and four Te, it has 4 Te at 2.83 Å, where Mg had 4 Te at 2.78 Å. At a charge of −1, it has 3 Te at 2.88 to 2.91 Å, 2 Mg at 3.12 Å and 1 Cd at 3.28 Å, where Mg had 4 Te at 2.78 Å (of which 1 Te is now 4.55 Å away), and lies 2.0 Å off the site.", "The defect's own relaxation in DD-RSH-CAM gained 0.00 eV at +1, 0.01 eV at 0 and 0.01 eV at −1. With self-interaction taken out, the study in r²SCAN traps an electron 0.96 eV from the conduction-band bottom, at a charge of 0. Methods can differ by half an eV or more on such a carrier, even on one structure.", "At a charge of 0 the defect can capture a hole from the valence-band top, which frees 2.53 eV. The atoms then move, by 4.7 amu^½ Å in mass-weighted distance, and give 0.51 eV to phonons, so the emission peaks at 2.02 eV. Of that relaxation, 0.09 eV is the correction for the cell's size, mostly for the ions' polarisation beyond it. The motion and its forces are only those within the cell. By the forces that set off that motion, the phonons' mean energy is 18 meV, and so the Huang–Rhys factor is 29. That makes the band 0.23 eV wide at half its height in the cold, and 0.39 eV at 300 K. The two states' parabolas cross 2.0 eV up, which is the classical barrier to capture without light. Any error in DD-RSH-CAM's gap passes into these energies. Stiff modes rule the phonons' mean energy, so the Huang–Rhys factor is a lower bound. This hybrid's light, as it's calculated here, wasn't checked against measurement.", "The charge 0 is stable by only 0.01 eV, which is within this method's error, so it may not be stable at all."]}, "run_times": ["HSE06 single point, with a search for lower states, in our DFT code, 2 runs (48 atoms): 79 to 160 s each on 8 vCPUs (AMD EPYC).", "HSE06 relaxation, with a search for lower states, in our DFT code, 5 runs (48 atoms): 78 to 1,060 s each on 8 vCPUs (AMD EPYC, Intel Xeon).", "HSE06 band edges of the host in our DFT code (8 atoms): 6 s on 16 vCPUs (AMD EPYC).", "HSE06 relaxation of the host's own cell in our DFT code (8 atoms): 12 s on 8 vCPUs (Intel Xeon).", "HSE06 band edges of the host in our DFT code (8 atoms): 13 s on 8 vCPUs (Intel Xeon).", "DD-RSH-CAM single point, with a search for lower states, in our DFT code, 2 runs (48 atoms): 135 to 216 s each on 8 vCPUs (AMD EPYC).", "DD-RSH-CAM relaxation, with a search for lower states, in our DFT code, 5 runs (48 atoms): 153 to 1,025 s each on 8 vCPUs (AMD EPYC, Intel Xeon).", "DD-RSH-CAM band edges of the host in our DFT code (8 atoms): 9 s on 16 vCPUs (AMD EPYC).", "DD-RSH-CAM relaxation of the host's own cell in our DFT code (8 atoms): 51 s on 8 vCPUs (Intel Xeon).", "DD-RSH-CAM band edges of the host in our DFT code (8 atoms): 52 s on 8 vCPUs (Intel Xeon).", "HSE06 single point of a reference in our DFT code, 2 runs (2 to 4 atoms): 17 to 23 s each on 8 vCPUs (AMD EPYC).", "r²SCAN+rVV10 single point, with a search for lower states, in our DFT code, 4 runs (48 atoms): 72 to 113 s each on 8 vCPUs (Intel Xeon).", "r²SCAN+rVV10 single point of a reference in our DFT code, 2 runs (2 to 4 atoms): 3 to 4 s each on 8 vCPUs (AMD EPYC)."]}